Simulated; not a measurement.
{"formula": "Pd15AuSn4", "space_group": "P4/mmm", "property": "Bader charges", "method": {"name": "r²SCAN, with Bader's analysis of the density", "program": "our DFT code", "known_error": "In our tests on over 100 crystals, our DFT code's and VASP's mean charges of an element differed by 0.01 e in the median, and by about 0.3 e at most, in perchlorates, where our DFT code's match a calculation with all the electrons."}, "notes": ["Sites are numbered by element in the order of the structure's list, and are given only where an element's atoms differ by 0.05 e or more.", "A Bader charge is not an oxidation state: in a salt it's usually smaller, and in an alloy it also counts how the atoms share the space.", "Our own script averages the atoms' charges, and gives any maximum of the density on a bond between two like atoms of a non-metal or metalloid to those atoms.", "Electrons between the atoms, as in an electride, count as an atom's unless the density has a maximum there.", "The values leave out spin–orbit coupling."], "structure": {"cell": {"a": 4.002, "c": 19.884}, "sites": [["Pd", "1a", 0, 0, 0], ["Pd", "2e", 0, 0.5, 0.5], ["Pd", "2g", 0, 0, 0.2001], ["Pd", "2g", 0, 0, 0.3996], ["Pd", "4i", 0, 0.5, 0.1003], ["Pd", "4i", 0, 0.5, 0.299], ["Au", "1c", 0.5, 0.5, 0], ["Sn", "2h", 0.5, 0.5, 0.1967], ["Sn", "2h", 0.5, 0.5, 0.3992]], "relaxed_in": "r²SCAN", "starting_structure": "a calculated one from the Alexandria database"}, "values": {"mean_charges_e": {"Pd": -0.22, "Au": -0.19, "Sn": 0.89}, "charges_of_unlike_sites_e": {"Pd1": 0.01, "Pd2": -0.29, "Pd3": -0.27, "Pd4": -0.29, "Pd5": -0.14, "Pd6": -0.28}, "mean_basin_volumes_Å3": {"Pd": 16.0, "Au": 17.7, "Sn": 15.4}}, "ground_state": {"method": "r²SCAN", "program": "our DFT code", "energy_above_hull_meV_per_atom": 18, "magnetic_order": "none"}, "run_times": {"this_property": ["Our DFT code, r²SCAN single point with Bader charges (20 atoms, 676 k-points): 55 s on 16 vCPUs (Intel Xeon)."]}}